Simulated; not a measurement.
{"material": "TiNBr on Bi₂Te₂S", "family": "stacked monolayers of unlike semiconductors", "design": {"first": "Bi2Te2S", "second": "TiNBr"}, "what": "The band offsets of one monolayer on another. The barrier for an electron is the second sheet's conduction edge less the first's, and for a hole the first's valence edge less the second's. Where a sheet's two faces are of different elements, the one named last faces the other sheet. A polar sheet's free structure may be given either way up. No sheet's stability was tested. Structures are Cartesian, in Å.", "method": "The programs are VASP 6.6.1 (our patched build r9) and our DFT code, both without spin polarisation. Each free sheet is relaxed in r²SCAN+rVV10 in VASP, within its structure type, after a rough relaxation in PBEsol. Its band edges against the vacuum are from HSE06 in VASP, plus a shift by spin–orbit coupling. Its r²SCAN edges, which are given for comparison, are also VASP's, without the coupling. For Bi₂Te₂S, the spin–orbit shift is the difference between HSE06's bands with and without the coupling, in our DFT code. That sheet's bands are then interpolated onto a finer k-mesh, with the help of r²SCAN's bands with the coupling, also from our DFT code. For TiNBr, the spin–orbit shift is from r²SCAN in VASP. A slightly strained common cell gives the spacing, the binding and the dipole that joining makes, which is added to the offsets. The stack is relaxed in r²SCAN+rVV10 in VASP, with no dipole correction, and then in our DFT code, with a dipole correction, to forces of 0.03 eV/Å. Its binding and dipole are from single points in r²SCAN+rVV10 in our DFT code, with a dipole correction and without spin–orbit coupling. The common cell stands for a twisted or incommensurate stack, on which the spacing and binding depend. The sheets' mixing of states and screening of each other are left out, as are excitons, and an alloy is one ordered cell. The check against measurements used only VASP, with spin–orbit shifts from r²SCAN, so the steps in our DFT code are untested against measurement.", "check_against_measurements": {"summary": "No barrier for electrons was scored against a measurement in this family. Five between dichalcogenides of Mo, W or Pt were missed by 0.07 eV on average (Baranowski 2017, Li 2021, Catanzaro 2023, Zhao 2024, Zhang 2025). The one that was found for another sheet, from MoS₂ into BN, is converted from two measurements for holes that disagree (Xing 2020, Huberich 2026), and the calculation is 1.3 eV under their mean. The barrier for holes failed its check, mostly through doubtful measurements that it missed by up to 2.8 eV, as from WSe₂ into SnS₂ (Zribi 2019). It was 0.4 to 0.5 eV too small into BN from three dichalcogenides (Ulstrup 2019, Sushko 2020, Magorrian 2022), and 0.4 too large from MoSe₂ into PbI₂ (Xiao 2020). From WS₂ into GaS it is 0.97 eV, against 0.58 for stoichiometric GaS and 0.92 for a sulphur-poor film (Lu 2021). The least change below is a guess from those misses. No binding energy was checked.", "properties": {"barrier for electrons": {"bar": "unchecked", "least_change_taken_as_resolved": "0.6 eV"}}, "failed": {"barrier for holes": "an error in a change of 1.12 eV, against a bar of 0.35 and 1.07 for predicting no change, mostly through three doubtful measurements among nine"}}, "caution": "Some of these results are doubtful; see the notes after them.", "first": {"name": "Bi2Te2S", "formula": "Bi2Te2S", "structure_type": "five planes, like Bi₂Te₃", "edges_against_the_facing_vacuum_eV": {"r2SCAN": {"valence": -5.664, "conduction": -4.424}, "HSE06": {"valence": -5.842, "conduction": -4.404}, "HSE06_with_spin_orbit_shift": {"valence": -5.607, "conduction": -5.032}}, "edges_in_this_cell's_zone": ["0.12 Å⁻¹ from Γ", "Γ"], "gap_eV": 0.576, "least_direct_gap_eV": 0.724, "vacuum_rise_from_far_to_facing_side_eV": 0.0, "before_relaxing": {"symbols": ["Te", "Bi", "S", "Bi", "Te"], "cell": [[4.5, 0.0, 0.0], [-2.25, 3.897114, 0.0], [0.0, 0.0, 18.231097]], "positions": [[0.0, 0.0, 7.0], [0.0, 2.598076, 8.5], [2.25, 1.299038, 9.115549], [0.0, 0.0, 9.731097], [0.0, 2.598076, 11.231097]]}, "relaxed": {"symbols": ["Te", "Bi", "S", "Bi", "Te"], "cell": [[4.242655, 0.0, 0.0], [-2.121328, 3.674247, 0.0], [0.0, 0.0, 21.050007]], "positions": [[0.0, 0.0, 7.0], [0.0, 2.449498, 8.779352], [2.121328, 1.224749, 10.525004], [-0.0, 0.0, 12.270655], [0.0, 2.449498, 14.050007]]}}, "second": {"name": "TiNBr", "formula": "TiNBr", "structure_type": "rectangular, like FeOCl", "edges_against_the_facing_vacuum_eV": {"r2SCAN": {"valence": -6.545, "conduction": -5.611}, "HSE06": {"valence": -6.939, "conduction": -5.342}, "HSE06_with_spin_orbit_shift": {"valence": -6.931, "conduction": -5.334}}, "edges_in_this_cell's_zone": ["Γ", "Γ"], "gap_eV": 1.597, "least_direct_gap_eV": 1.597, "vacuum_rise_from_far_to_facing_side_eV": -0.0, "before_relaxing": {"symbols": ["Ti", "Ti", "N", "Br", "N", "Br"], "cell": [[3.349, 0.0, 0.0], [0.0, 3.927, 0.0], [0.0, 0.0, 19.49912]], "positions": [[0.0, 0.0, 10.41612], [1.6745, 1.9635, 9.083], [0.0, 1.9635, 10.16616], [1.6745, 0.0, 12.49912], [1.6745, 0.0, 9.33296], [0.0, 1.9635, 7.0]]}, "relaxed": {"symbols": ["Ti", "Ti", "N", "Br", "N", "Br"], "cell": [[3.354744, 0.0, 0.0], [0.0, 3.920715, 0.0], [0.0, 0.0, 19.479949]], "positions": [[0.0, 0.0, 10.496397], [1.677372, 1.960358, 8.983553], [0.0, 1.960358, 10.085304], [1.677372, 0.0, 12.479949], [1.677372, 0.0, 9.394645], [0.0, 1.960358, 7.0]]}}, "alignment": "type II, with electrons in TiNBr and holes in Bi₂Te₂S, 0.38 eV apart", "barriers_from_first_into_second_eV": {"electron": -0.194, "hole": 1.215}, "stack": {"principal_strains": [[0.0065, -0.014], [0.0146, -0.0064]], "spacing_A": 3.537, "rigid_binding_meV_per_A2": 11.74, "rise_of_second_sheet_by_the_dipole_eV": 0.109, "before_relaxing": {"symbols": ["Te", "Bi", "S", "Bi", "Te", "Te", "Bi", "S", "Bi", "Te", "Te", "Bi", "S", "Bi", "Te", "Te", "Bi", "S", "Bi", "Te", "Te", "Bi", "S", "Bi", "Te", "Te", "Bi", "S", "Bi", "Te", "Te", "Bi", "S", "Bi", "Te", "Te", "Bi", "S", "Bi", "Te", "Te", "Bi", "S", "Bi", "Te", "Te", "Bi", "S", "Bi", "Te", "Te", "Bi", "S", "Bi", "Te", "Te", "Bi", "S", "Bi", "Te", "Ti", "Ti", "N", "Br", "N", "Br", "Ti", "Ti", "N", "Br", "N", "Br", "Ti", "Ti", "N", "Br", "N", "Br", "Ti", "Ti", "N", "Br", "N", "Br", "Ti", "Ti", "N", "Br", "N", "Br", "Ti", "Ti", "N", "Br", "N", "Br", "Ti", "Ti", "N", "Br", "N", "Br", "Ti", "Ti", "N", "Br", "N", "Br", "Ti", "Ti", "N", "Br", "N", "Br", "Ti", "Ti", "N", "Br", "N", "Br", "Ti", "Ti", "N", "Br", "N", "Br", "Ti", "Ti", "N", "Br", "N", "Br", "Ti", "Ti", "N", "Br", "N", "Br", "Ti", "Ti", "N", "Br", "N", "Br"], "cell": [[8.507138, 0.0, 0.0], [0.354869, 21.821945, 0.0], [0.0, 0.0, 29.994956]], "positions": [[6.439499, 3.636991, 7.0], [4.292999, 2.424661, 8.779352], [4.332429, 4.849322, 10.525004], [6.439499, 3.636991, 12.270655], [4.292999, 2.424661, 14.050007], [4.253569, 0.0, 7.0], [2.461938, 20.609615, 8.779352], [2.146499, 1.212331, 10.525004], [4.253569, 0.0, 12.270655], [2.461938, 20.609615, 14.050007], [6.557788, 10.910972, 7.0], [4.411288, 9.698642, 8.779352], [4.450718, 12.123303, 10.525004], [6.557788, 10.910972, 12.270655], [4.411288, 9.698642, 14.050007], [4.371859, 7.273982, 7.0], [2.225359, 6.061652, 8.779352], [2.264789, 8.486312, 10.525004], [4.371859, 7.273982, 12.270655], [2.225359, 6.061652, 14.050007], [2.185929, 3.636991, 7.0], [0.03943, 2.424661, 8.779352], [0.078859, 4.849322, 10.525004], [2.185929, 3.636991, 12.270655], [0.03943, 2.424661, 14.050007], [0.0, 0.0, 7.0], [6.715507, 20.609615, 8.779352], [6.400068, 1.212331, 10.525004], [0.0, 0.0, 12.270655], [6.715507, 20.609615, 14.050007], [6.676078, 18.184954, 7.0], [4.529578, 16.972624, 8.779352], [4.569008, 19.397285, 10.525004], [6.676078, 18.184954, 12.270655], [4.529578, 16.972624, 14.050007], [4.490148, 14.547963, 7.0], [2.343649, 13.335633, 8.779352], [2.383078, 15.760294, 10.525004], [4.490148, 14.547963, 12.270655], [2.343649, 13.335633, 14.050007], [2.304219, 10.910972, 7.0], [0.157719, 9.698642, 8.779352], [0.197149, 12.123303, 10.525004], [2.304219, 10.910972, 12.270655], [0.157719, 9.698642, 14.050007], [0.11829, 7.273982, 7.0], [6.478928, 6.061652, 8.779352], [6.518358, 8.486312, 10.525004], [0.11829, 7.273982, 12.270655], [6.478928, 6.061652, 14.050007], [2.422508, 18.184954, 7.0], [0.276009, 16.972624, 8.779352], [0.315438, 19.397285, 10.525004], [2.422508, 18.184954, 12.270655], [0.276009, 16.972624, 14.050007], [0.236579, 14.547963, 7.0], [6.597218, 13.335633, 8.779352], [6.636647, 15.760294, 10.525004], [0.236579, 14.547963, 12.270655], [6.597218, 13.335633, 14.050007], [4.285437, 20.433235, 19.498559], [5.462722, 18.095169, 21.011403], [6.095722, 19.653879, 19.909652], [3.652437, 18.874524, 17.515007], [3.652437, 18.874524, 20.600311], [6.095722, 19.653879, 22.994956], [7.906006, 18.874524, 19.498559], [0.576152, 16.536458, 21.011403], [1.209152, 18.095169, 19.909652], [7.273005, 17.315814, 17.515007], [7.273005, 17.315814, 20.600311], [1.209152, 18.095169, 22.994956], [3.019436, 17.315814, 19.498559], [4.196721, 14.977748, 21.011403], [4.829721, 16.536458, 19.909652], [2.386436, 15.757104, 17.515007], [2.386436, 15.757104, 20.600311], [4.829721, 16.536458, 22.994956], [6.640005, 15.757104, 19.498559], [7.817289, 13.419038, 21.011403], [8.45029, 14.977748, 19.909652], [6.007004, 14.198393, 17.515007], [6.007004, 14.198393, 20.600311], [8.45029, 14.977748, 22.994956], [1.753435, 14.198393, 19.498559], [2.93072, 11.860327, 21.011403], [3.56372, 13.419038, 19.909652], [1.120435, 12.639683, 17.515007], [1.120435, 12.639683, 20.600311], [3.56372, 13.419038, 22.994956], [5.374004, 12.639683, 19.498559], [6.551288, 10.301617, 21.011403], [7.184289, 11.860327, 19.909652], [4.741003, 11.080972, 17.515007], [4.741003, 11.080972, 20.600311], [7.184289, 11.860327, 22.994956], [0.487434, 11.080972, 19.498559], [1.664719, 8.742907, 21.011403], [2.297719, 10.301617, 19.909652], [8.361572, 9.522262, 17.515007], [8.361572, 9.522262, 20.600311], [2.297719, 10.301617, 22.994956], [4.108003, 9.522262, 19.498559], [5.285287, 7.184196, 21.011403], [5.918288, 8.742907, 19.909652], [3.475002, 7.963552, 17.515007], [3.475002, 7.963552, 20.600311], [5.918288, 8.742907, 22.994956], [7.728572, 7.963552, 19.498559], [0.398718, 5.625486, 21.011403], [1.031718, 7.184196, 19.909652], [7.095571, 6.404841, 17.515007], [7.095571, 6.404841, 20.600311], [1.031718, 7.184196, 22.994956], [2.842002, 6.404841, 19.498559], [4.019286, 4.066776, 21.011403], [4.652287, 5.625486, 19.909652], [2.209001, 4.846131, 17.515007], [2.209001, 4.846131, 20.600311], [4.652287, 5.625486, 22.994956], [6.462571, 4.846131, 19.498559], [7.639855, 2.508065, 21.011403], [8.272856, 4.066776, 19.909652], [5.82957, 3.287421, 17.515007], [5.82957, 3.287421, 20.600311], [8.272856, 4.066776, 22.994956], [1.576001, 3.287421, 19.498559], [2.753285, 0.949355, 21.011403], [3.386286, 2.508065, 19.909652], [0.943, 1.72871, 17.515007], [0.943, 1.72871, 20.600311], [3.386286, 2.508065, 22.994956], [5.19657, 1.72871, 19.498559], [6.728723, 21.21259, 21.011403], [7.006855, 0.949355, 19.909652], [4.563569, 0.17, 17.515007], [4.563569, 0.17, 20.600311], [7.006855, 0.949355, 22.994956], [0.31, 0.17, 19.498559], [1.842153, 19.653879, 21.011403], [2.475153, 21.21259, 19.909652], [8.539006, 20.433235, 17.515007], [8.539006, 20.433235, 20.600311], [2.475153, 21.21259, 22.994956]]}, "relaxed": {"symbols": ["Te", "Bi", "S", "Bi", "Te", "Te", "Bi", "S", "Bi", "Te", "Te", "Bi", "S", "Bi", "Te", "Te", "Bi", "S", "Bi", "Te", "Te", "Bi", "S", "Bi", "Te", "Te", "Bi", "S", "Bi", "Te", "Te", "Bi", "S", "Bi", "Te", "Te", "Bi", "S", "Bi", "Te", "Te", "Bi", "S", "Bi", "Te", "Te", "Bi", "S", "Bi", "Te", "Te", "Bi", "S", "Bi", "Te", "Te", "Bi", "S", "Bi", "Te", "Ti", "Ti", "N", "Br", "N", "Br", "Ti", "Ti", "N", "Br", "N", "Br", "Ti", "Ti", "N", "Br", "N", "Br", "Ti", "Ti", "N", "Br", "N", "Br", "Ti", "Ti", "N", "Br", "N", "Br", "Ti", "Ti", "N", "Br", "N", "Br", "Ti", "Ti", "N", "Br", "N", "Br", "Ti", "Ti", "N", "Br", "N", "Br", "Ti", "Ti", "N", "Br", "N", "Br", "Ti", "Ti", "N", "Br", "N", "Br", "Ti", "Ti", "N", "Br", "N", "Br", "Ti", "Ti", "N", "Br", "N", "Br", "Ti", "Ti", "N", "Br", "N", "Br", "Ti", "Ti", "N", "Br", "N", "Br"], "cell": [[8.507138, 0.0, 0.0], [0.354869, 21.821945, 0.0], [0.0, 0.0, 30.157751]], "positions": [[6.389551, 3.576228, 7.054512], [4.25999, 2.392215, 8.850885], [4.292495, 4.836381, 10.558028], [6.405482, 3.639566, 12.320548], [4.276147, 2.45997, 14.139484], [4.21943, -0.055697, 7.087429], [2.442709, 20.58216, 8.881619], [2.118382, 1.196116, 10.617351], [4.235181, -0.000744, 12.388961], [2.464562, 20.631089, 14.187369], [6.515089, 10.90727, 7.018531], [4.385905, 9.689279, 8.790738], [4.450191, 12.127565, 10.553131], [6.566583, 10.910579, 12.280689], [4.438859, 9.700067, 14.070971], [4.318482, 7.240832, 7.021231], [2.189159, 6.036972, 8.80527], [2.23859, 8.489319, 10.535959], [4.354165, 7.283419, 12.279044], [2.224301, 6.111369, 14.080333], [2.137144, 3.579279, 7.055927], [0.006343, 2.390393, 8.851011], [8.552736, 4.834298, 10.564515], [2.159294, 3.645688, 12.337392], [0.012723, 2.475244, 14.12358], [-0.033366, -0.055559, 7.086569], [6.695718, 20.582149, 8.881281], [6.37819, 1.185851, 10.609695], [-0.014478, -0.001509, 12.388572], [6.710185, 20.616811, 14.176357], [6.652803, 18.158744, 7.082811], [4.520447, 16.961187, 8.865783], [4.568009, 19.379259, 10.633725], [6.686685, 18.176449, 12.395217], [4.564895, 16.95099, 14.180447], [4.462821, 14.548339, 7.050953], [2.331791, 13.331336, 8.82277], [2.392398, 15.76235, 10.611345], [4.515688, 14.54798, 12.349871], [2.394403, 13.325217, 14.116828], [2.262786, 10.908829, 7.020186], [8.638215, 9.687637, 8.791421], [8.70524, 12.124193, 10.558922], [2.321218, 10.917613, 12.290805], [8.692291, 9.712894, 14.049805], [0.064455, 7.240846, 7.020347], [6.442239, 6.036692, 8.804685], [6.49825, 8.478199, 10.52986], [0.105676, 7.279244, 12.276595], [6.467214, 6.090649, 14.062676], [2.399749, 18.161501, 7.084325], [8.773116, 16.960291, 8.867149], [8.82412, 19.379778, 10.641249], [2.43867, 18.181566, 12.399912], [8.81937, 16.957693, 14.163543], [8.717312, 14.549382, 7.051578], [6.584052, 13.331803, 8.822734], [6.649686, 15.753931, 10.605503], [8.772382, 14.543899, 12.343422], [6.642981, 13.303881, 14.102173], [4.295271, 20.440802, 19.622925], [5.467754, 18.104632, 21.116182], [6.103566, 19.661963, 20.027014], [3.66126, 18.879526, 17.635455], [3.65989, 18.880779, 20.705989], [6.101795, 19.661802, 23.096483], [7.912914, 18.881254, 19.629089], [0.582069, 16.545486, 21.116643], [1.216113, 18.099789, 20.026073], [7.240459, 17.335294, 17.649093], [7.278909, 17.325995, 20.718088], [1.218025, 18.103766, 23.096851], [3.025401, 17.320396, 19.624454], [4.197919, 14.987454, 21.125617], [4.832054, 16.543101, 20.036732], [2.386255, 15.754709, 17.636857], [2.389584, 15.763829, 20.712845], [4.828874, 16.551723, 23.103018], [6.641416, 15.763937, 19.64201], [7.820571, 13.430722, 21.133586], [8.452283, 14.983375, 20.036787], [5.978914, 14.224245, 17.667791], [6.009711, 14.208241, 20.732552], [8.455513, 14.9939, 23.107492], [1.755371, 14.201946, 19.637438], [2.935436, 11.869418, 21.135509], [3.565635, 13.424184, 20.04353], [1.089204, 12.638117, 17.663074], [1.125088, 12.649822, 20.734935], [3.563299, 13.435053, 23.113102], [5.37762, 12.645723, 19.65217], [6.554804, 10.310116, 21.146232], [7.186554, 11.866875, 20.056511], [4.748244, 11.098152, 17.663189], [4.744693, 11.087583, 20.736186], [7.18492, 11.876238, 23.123283], [0.490121, 11.085881, 19.664272], [1.676779, 8.749854, 21.145005], [2.30393, 10.306743, 20.052345], [8.351192, 9.526054, 17.69698], [8.369514, 9.530592, 20.758034], [2.308904, 10.311793, 23.123357], [4.115835, 9.52851, 19.650576], [5.293476, 7.188728, 21.142162], [5.925735, 8.749975, 20.059261], [3.484632, 7.967572, 17.656304], [3.485071, 7.969967, 20.734751], [5.918696, 8.751017, 23.127667], [7.738856, 7.970464, 19.675459], [0.413638, 5.62836, 21.143233], [1.044259, 7.190047, 20.060558], [7.140577, 6.414557, 17.688168], [7.106359, 6.407666, 20.752143], [1.050334, 7.185204, 23.12766], [2.853165, 6.411777, 19.650615], [4.03402, 4.070607, 21.131244], [4.665564, 5.633304, 20.048308], [2.229253, 4.837847, 17.665447], [2.223963, 4.851422, 20.735201], [4.662983, 5.625127, 23.119596], [6.479009, 4.854759, 19.654493], [7.652822, 2.509818, 21.126574], [8.28886, 4.073167, 20.050181], [5.869685, 3.302975, 17.650457], [5.843386, 3.290927, 20.725486], [8.288434, 4.062282, 23.117933], [1.591253, 3.29377, 19.649287], [2.768687, 0.952736, 21.121739], [3.402173, 2.51543, 20.040774], [0.99648, 1.716466, 17.6622], [0.956827, 1.730738, 20.727059], [3.405418, 2.504333, 23.108824], [5.210805, 1.737863, 19.630274], [6.739068, 21.21839, 21.113446], [7.020789, 0.956914, 20.030491], [4.571925, 0.18408, 17.634431], [4.576648, 0.176781, 20.708349], [7.017676, 0.948123, 23.102044], [0.325033, 0.176166, 19.635832], [1.852544, 19.658271, 21.113635], [2.488316, 21.218016, 20.032708], [8.568732, 20.433233, 17.642525], [8.548787, 20.437618, 20.714153], [2.490885, 21.212369, 23.09957]]}}, "notes_on_the_results": {"warnings": ["Whatever its alignment is said to be, the junction has next to no gap, by HSE06's or r²SCAN's edges or at the k-points of the strained stack. Electrons can then cross between the sheets, which the stack's coarse k-mesh counts badly, so the dipole, the barriers and the type of alignment are unreliable."]}, "run_times": ["HSE06 bands of a free sheet in our DFT code, on 12×12 k-points (5 atoms): 15 s on 16 vCPUs (AMD EPYC).", "HSE06 bands of a free sheet with spin–orbit coupling in our DFT code, on 12×12 k-points (5 atoms): 1,096 s on 16 vCPUs (Intel Xeon).", "r²SCAN bands of a free sheet with spin–orbit coupling in our DFT code, on 24×24 k-points (5 atoms): 25 s on 16 vCPUs (Intel Xeon).", "relaxation in r²SCAN+rVV10, in our DFT code (144 atoms): 226 s on 16 vCPUs (AMD EPYC).", "single point in r²SCAN+rVV10, in our DFT code, 3 runs (60 to 144 atoms): 27 to 85 s each on 16 vCPUs (AMD EPYC)."]}